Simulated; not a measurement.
{"formula": "UB2O6", "space_group": "C2/c", "property": "Bader charges", "method": {"name": "r²SCAN+rVV10, with Bader's analysis of the density", "program": "our DFT code", "known_error": "In our tests on over 100 crystals, our DFT code's and VASP's mean charges of an element differed by 0.01 e in the median, and by about 0.3 e at most, in perchlorates, where our DFT code's match a calculation with all the electrons."}, "notes": ["Sites are numbered by element in the order of the structure's list, and are given only where an element's atoms differ by 0.05 e or more.", "A Bader charge is not an oxidation state: in a salt it's usually smaller, and in an alloy it also counts how the atoms share the space.", "Our own script averages the atoms' charges, and gives any maximum of the density on a bond between two like atoms of a non-metal or metalloid to those atoms.", "The values leave out spin–orbit coupling.", "The remaining notes are on the crystal's structure and ground state.", "Where empty 5f levels set the gap, that in r²SCAN+rVV10 can be far narrower than a hybrid functional's, and we haven't tested it against measurement.", "With spin–orbit coupling a gap in r²SCAN+rVV10 is usually too narrow, so it needn't be nearer the real one than the gap without."], "values": {"mean_charges_e": {"U": 3.12, "B": 2.44, "O": -1.33}, "charges_of_unlike_sites_e": {"O1": -0.91, "O2": -1.47, "O3": -1.62}, "mean_basin_volumes_Å3": {"U": 14.6, "B": 1.4, "O": 15.7}}, "structure": {"cell": {"a": 12.511, "b": 4.169, "c": 10.215, "beta": 122.77}, "sites": [["U", "4e", 0, 0.2255, 0.25], ["B", "8f", 0.1998, 0.3682, 0.7511], ["O", "8f", 0.0913, 0.2307, 0.4565], ["O", "8f", 0.1046, 0.2586, 0.7608], ["O", "8f", 0.1994, 0.3021, 0.233]], "relaxed_in": "r²SCAN+rVV10", "starting_structure": "a measured one from the Crystallography Open Database"}, "ground_state": {"method": "r²SCAN+rVV10", "program": "our DFT code", "energy_above_hull_meV_per_atom": 0, "magnetic_order": "none"}, "run_times": {"this_property": ["Our DFT code, r²SCAN+rVV10 single point with Bader charges (18 atoms, 180 k-points): 14 s on 16 vCPUs (AMD EPYC)."]}}